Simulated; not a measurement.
{"formula": "AlOCl", "space_group": "Pmmn", "property": "relaxed structure and ground state", "method": {"name": "r²SCAN+D3", "program": "dft", "in_general": "The crystal is relaxed with density functional theory in a plane-wave PAW code, using r²SCAN+D3, with spin. That is r²SCAN, a meta-GGA functional, with the D3(BJ) correction for dispersion forces. DFT starts from a learned potential's guess (PET-MAD or PET-OMat) where that lies near the starting structure, and from the starting structure too where the guess goes far. A few collinear magnetic orders are tried wherever a moment survives, and the relaxation keeps the starting symmetry unless such an order lowers it. All this is at 0 K, for perfectly ordered crystals, without zero-point energy, spin–orbit coupling or a Hubbard U. D3 adds an attraction between pairs of atoms, whose strength goes by their elements and their numbers of neighbours. It is used with Becke–Johnson damping and without its three-body term. D4 has one, but its pair terms differ too, since they depend on charges and have other fitted numbers. In the binding between layers, chains or molecules, that difference outweighed the triples in about half of 38 crystals that we compared. For some elements the pairs' strength can change abruptly with the number of neighbours, which put steps of up to 75 meV per atom in the energies of their measured crystals as we scaled the cells. Such steps turned up with Cr, Mn, Fe, Co, Ni, Ge, Mo, Tc, Ru, Pd, In, Sn, W, Re, Tl and Pb, though seldom with some of them."}, "values": {"volume_Å3_per_atom": 14.73, "density_g_per_cm3": 2.95, "formation_energy_eV_per_atom": -2.672, "band_gap_eV": 6.73, "least_direct_gap_eV": 6.98, "magnetic_order": "none"}, "structure": {"origin_choice": 2, "cell": {"a": 3.139, "b": 3.611, "c": 7.795}, "sites": [["Al", "2a", 0.25, 0.25, 0.1054], ["O", "2b", 0.25, 0.75, 0.0496], ["Cl", "2b", 0.25, 0.75, 0.6803]], "relaxed_in": "r²SCAN+D3", "starting_structure": "a calculated one from the Materials Project", "before_relaxation": {"space_group": "Pmmn", "origin_choice": 2, "cell": {"a": 3.141, "b": 3.619, "c": 7.926}, "sites": [["Al", "2a", 0.25, 0.25, 0.1036], ["O", "2b", 0.25, 0.75, 0.0486], ["Cl", "2b", 0.25, 0.75, 0.6856]]}}, "notes_on_the_results": {"notes": ["Relaxed AlOCl: space group Pmmn, 6 atoms in the primitive cell, 14.73 Å³ per atom, 2.95 g/cm³", "Neighbours: Al has 4 O (2 at 1.86 and 2 at 1.98 Å) and 2 Cl at 2.29 Å [AlO₄Cl₂ octahedron, angles 82 to 105°]. O has 4 Al (2 at 1.86 and 2 at 1.98 Å). Cl has 2 Al at 2.29 Å (86° apart). The shortest Al–Al distance is 2.90 Å.", "The strongest bonds, judged by their lengths, form layers, and the shortest contact between those is Cl–Cl at 3.69 Å.", "Formation energy: −2.672 eV per atom, from fcc Al (space group Fm-3m), O₂ molecules and Cl₂ molecules.", "Magnetism: no moments survive from a start with parallel spins.", "Band gap (r²SCAN+D3): 6.73 eV, indirect, from a point near k = (0.42, 0, 0.5) to Γ. The least direct gap is 6.98 eV, at Γ. Here k is in the reciprocal axes of the conventional cell."]}, "run_times": {"this_calculation": ["r²SCAN+D3 single point (6 atoms, 100 k-points, spin-polarised): 10 s on 4 vCPUs (Intel Xeon).", "r²SCAN+D3 relaxation, 2 runs (6 atoms): 13 s (400 k-points, 2 steps) and 19 s (100 k-points, 9 steps) on 4 vCPUs (Intel Xeon).", "r²SCAN+D3 single point with band energies, 2 runs (6 atoms, 100 k-points): 7 s (bands at 16 k-points) and 9 s (bands at 130 k-points) on 4 vCPUs (Intel Xeon).", "s-dftd3, D3 dispersion energies at several volumes (6 atoms): 2 s on 4 vCPUs (AMD EPYC).", "Together these used 4.0 vCPU-minutes."]}}